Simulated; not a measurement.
{"formula": "Sc3O3N", "space_group": "P2_1/m", "property": "effective masses", "method": {"name": "r²SCAN without spin–orbit coupling or phonons, as the bare bands' conductivity masses, averaged over each edge's carriers at 300 K", "program": "The DFT code and BoltzTraP2 26.3.1", "known_error": "In our tests against HSE06 with spin–orbit coupling, r²SCAN's mean masses were 8% off for the electrons of 12 semiconductors and 13% off for the holes of nine, which were mostly too light."}, "notes": ["A carrier's mass is the harmonic mean over directions.", "The distance to the next band is the least at one k-point, among the states within 0.1 eV of the edge.", "Values are capped at 50 mₑ. A heavier mass is only rough, and the interpolation's noise can make it far too light.", "Coordinates of k are in the reciprocal axes of the conventional cell.", "The remaining notes are on the crystal's structure and ground state.", "The gap in r²SCAN is typically 20 to 30% too narrow, by our tests."], "structure": {"cell": {"a": 5.951, "b": 3.143, "c": 8.728, "beta": 100.1}, "sites": [["Sc", "2e", 0.0867, 0.25, 0.359], ["Sc", "2e", 0.233, 0.25, 0.9433], ["Sc", "2e", 0.5894, 0.25, 0.3512], ["O", "2e", 0.015, 0.25, 0.1216], ["O", "2e", 0.5485, 0.25, 0.1191], ["O", "2e", 0.6524, 0.25, 0.6152], ["N", "2e", 0.1589, 0.25, 0.6298]], "relaxed_in": "r²SCAN", "starting_structure": "a calculated one from the Alexandria database"}, "values": {"electron_mass_mₑ": 0.49, "electron_masses_by_direction_mₑ": {"along a": 0.31, "along b": 0.34, "normal to the ab plane": "over 50"}, "electron_density_of_states_mass_mₑ": 1.3, "effective_density_of_conduction_states_at_300_K_per_cm3": 3.8e+19, "conduction_bottom_at": "zone-boundary point k = (0, 0, 0.5)", "distance_to_the_next_conduction_band_eV": 0.76, "hole_mass_mₑ": 1.5, "hole_masses_by_direction_mₑ": {"at 5° from c": 0.66, "along b": 2.6, "at 5° from the normal to the bc plane": 9.7}, "hole_density_of_states_mass_mₑ": 3.2, "effective_density_of_valence_states_at_300_K_per_cm3": 1.4e+20, "valence_top_at": "near k = (0.28, 0, −0.06)", "distance_to_the_next_valence_band_eV": 0.06}, "ground_state": {"method": "r²SCAN", "program": "dft", "energy_above_hull_meV_per_atom": 89, "magnetic_order": "none"}, "notes_on_the_results": {"notes": ["Electrons, whose edge lies at the zone-boundary point k = (0, 0, 0.5): 0.31 mₑ along a, 0.34 along b and 3500 normal to the ab plane, with a harmonic mean of 0.49. Their density-of-states mass, with all bands and valleys, is 1.32 mₑ. At the edge's own wavevector, the next band lies 0.80 eV higher. Among the states within 0.1 eV of the edge, that vertical distance falls to about 0.76 eV."]}, "run_times": {"this_property": ["r²SCAN single point with band energies, 5 runs (14 atoms, 60 k-points): from 8 s (bands at 99 k-points) to 12 s (bands at 262 k-points) on 16 vCPUs (AMD EPYC), summing to 48 s.", "r²SCAN single point with band energies (14 atoms, 60 k-points, bands at 1 k-point): 10 s on 4 vCPUs (AMD EPYC).", "BoltzTraP2, band interpolation and Boltzmann transport (14 atoms, 4 bands, 616 irreducible k-points): 10 s on 4 vCPUs (AMD EPYC).", "Together these used 14 vCPU-minutes."]}}